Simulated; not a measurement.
{"formula": "Y2Ni2Ir", "space_group": "C2/c", "property": "relaxed structure and formation energy", "method": {"name": "r²SCAN", "program": "dft", "known_error": "On alloys and other crystals with few anions or none in our tests, it missed measured formation enthalpies by 0.05 eV per atom and volumes by 1.5% on average. Its competing phases and elements may have used any of our builds. Put on one zero, their energies agreed within 0.13 meV per atom in nine of ten, but about one magnetic run in fifty ended in another state."}, "notes": ["A learned potential took the relaxation's first steps, and DFT finished it. No distortion of lower symmetry was looked for, except any that an order of spins or orbitals brings, so the crystal may be unstable against one.", "The values with spin–orbit coupling rest on a further run, with no atom moved. All the others leave it out.", "The hull is built from a list of measured and predicted phases of these elements, in the same method. Most of those were relaxed by a learned potential and then loosely by DFT, which in a few left the potential's cell as it was.", "In our tests the cohesive energies of 22 transition metals missed by 0.4 eV per atom on average, and a compound carries its elements' errors in proportion.", "The states at the Fermi level are averaged over about 0.1 eV.", "The formation energy is relative to hcp Y (ferromagnetic in r²SCAN, unlike the real metal; the moments lower that metal by about 40 meV per Y atom), ferromagnetic fcc Ni and fcc Ir.", "Our list of phases has no other structure of this formula, so none was compared."], "structure": {"cell": {"a": 8.76, "b": 5.274, "c": 7.96, "beta": 103.69}, "sites": [["Y", "8f", 0.1502, 0.1292, 0.1522], ["Ni", "8f", 0.1286, 0.3751, 0.4995], ["Ir", "4e", 0, 0.6565, 0.25]], "relaxed_in": "r²SCAN", "before_relaxation": {"source": "a calculated one from the Alexandria database", "space_group": "C2/c", "cell": {"a": 8.894, "b": 5.296, "c": 7.975, "beta": 103.68}, "sites": [["Y", "8f", 0.15, 0.1301, 0.1521], ["Ni", "8f", 0.1295, 0.3748, 0.4989], ["Ir", "4e", 0, 0.6622, 0.25]]}}, "values": {"formation_energy_eV_per_atom": -0.549, "energy_above_hull_meV_per_atom": 38, "cohesive_energy_eV_per_atom": 5.48, "band_gap_eV": 0.0, "states_at_fermi_level_per_eV_per_atom": 0.62, "unenhanced_sommerfeld_coefficient_mJ_per_K2_per_mol_of_atoms": 1.45, "density_g_per_cm3": 9.06, "volume_Å3_per_atom": 17.86, "magnetic_order": "none", "formation_energy_with_spin_orbit_eV_per_atom": -0.549, "band_gap_with_spin_orbit_eV": 0.0, "states_at_fermi_level_with_spin_orbit_per_eV_per_atom": 0.61, "dimensions_of_bonding": 3, "is_polar": false, "nearest_neighbours_Å": {"Ni–Ni": 2.5, "Ni–Ir": 2.52, "Y–Ni": 2.78}, "neighbours": {"Y": "6 Ni at 2.78 to 3.10 Å, 4 Ir at 2.98 to 3.36 Å and 5 Y at 3.34 to 3.54 Å", "Ni": "2 Ni at 2.50 and 2.61 Å, 2 Ir at 2.52 Å and 6 Y at 2.78 to 3.10 Å", "Ir": "4 Ni at 2.52 Å and 8 Y at 2.98 to 3.36 Å [distorted icosahedron]"}, "lowest_mixture_of_other_formulas": [{"formula": "Y2Ni3Ir", "space_group": "R-3m", "share_of_atoms": 0.676, "formation_energy_eV_per_atom": -0.533, "structure_is_from": "Alexandria"}, {"formula": "Y5Ir3", "space_group": "P4/ncc", "share_of_atoms": 0.233, "formation_energy_eV_per_atom": -0.832, "structure_is_from": "the Materials Project"}, {"formula": "Y15Ni32", "space_group": "F-43m", "share_of_atoms": 0.091, "formation_energy_eV_per_atom": -0.371, "structure_is_from": "the Materials Project"}], "energy_above_that_mixture_meV_per_atom": 38}, "notes_on_the_results": {"notes": ["No lower state came from starting with parallel or opposed spins."]}, "run_times": {"relaxation_and_ground_state": ["The learned potential PET-OMat, first guess at the structure, which DFT may not use (10 atoms): 11 s on 4 vCPUs (AMD EPYC).", "r²SCAN single point, 3 runs (10 atoms): from 14 s (192 k-points, light settings) to 15 s (196 k-points, light settings) on 4 vCPUs (AMD EPYC), summing to 44 s.", "r²SCAN single point, 9 runs: from 6 s to 22 s (both of those: 10 atoms, 196 k-points, spin-polarised, light settings) on 16 vCPUs, summing to 1.9 min.", "r²SCAN relaxation (10 atoms, 240 k-points, 6 steps): 17 s on 16 vCPUs (AMD EPYC).", "r²SCAN single point with band energies (10 atoms, 256 k-points, bands at 356 k-points): 16 s on 16 vCPUs (AMD EPYC).", "r²SCAN single point with density of states (10 atoms, 108 k-points, 864-point k-mesh for the density of states): 11 s on 16 vCPUs (AMD EPYC).", "r²SCAN+SOC single point with density of states (10 atoms, 108 k-points, 864-point k-mesh for the density of states): 26 s on 16 vCPUs (AMD EPYC).", "Together these used 53 vCPU-minutes."]}}